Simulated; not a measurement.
{"material": "amorphous Sn₃₄Zn₂₉Hf₂₃Ga₁₄ oxide", "family": "amorphous oxide semiconductors", "design": {"base": "Sn", "second": "Zn", "second_percent": 29, "third": "Ga", "third_percent": 14, "fourth": "Hf", "fourth_percent": 23}, "nominal_atomic_percent": {"Ga": 5.3, "Hf": 8.71, "O": 62.12, "Sn": 12.88, "Zn": 10.98}, "method": "One cell of this glass, which learned potentials quenched from the melt and DFT then relaxed. One cell's values scatter about the glass's. Springs kept the hot anions from pairing. So fast a quench leaves more disorder than a real glass has, and the composition may really crystallise or unmix. VASP then calculated the cells in r²SCAN+rVV10 at one k-point, without spin. A cell counts as relaxed if no force is over 0.15 eV/Å. A learned potential proposes how the ions follow a strain or a field, and directions in which it slides are pinned. That can leave one cell's modulus a fifth too high. The moduli are Voigt's averages, an upper bound. Neighbours are counted within 1.32 times the cation's usual distance to its three nearest anions, and their means are over the cations. The mean bond length averages each kind of bond's median. The formation energy is from the elements' crystals and molecules, whose runs had their own cutoff and k-meshes, with no correction. The electrons' responses are plain r²SCAN's. ε∞ is from our DFT code, by perturbation theory on a 3×3×3 mesh, with the cells as VASP had relaxed them. The ions' part of κ is VASP's, with Born charges from a finite field at one k-point. The spectrum is VASP's, of independent electrons on a 3×3×3 mesh, with the empty bands raised by HSE06's shift. Tauc's line is fitted where α is 30,000 to 200,000 per cm, and no gap is given where it ends well below the cells' lowest transitions. The index is at 633 nm, from our DFT code's ε∞, with that spectrum's dispersion.", "check_against_measurements": {"summary": "Against measurements on dense films and bulk glasses of oxides and oxynitrides, this method's mean error, and its root-mean-square error in a change, were: density 1% low and 5% (45 cases); Young's modulus 18% low and 21% (29 cases); index 1% high and 3% (34 cases); dielectric constant κ 3% low and 37% (76 cases); Tauc gap 13% low and 23% (31 cases, and 1 with no value). Over amorphous materials of all sorts, they were 1% high and 2% for 50 bond lengths, and 1% high and 13% for 53 coordination numbers. No formation energy or thermal conductivity was compared. Those cases had ε∞ from VASP's finite field at one k-point, so the index and κ with our DFT code's ε∞ haven't been compared with measurements.", "properties": {"density": {"bar": "met", "least_change_taken_as_resolved": "12%"}, "Young's modulus": {"bar": "missed, with an error in a change of 21% (23% among films), against a bar of 11% and 64% for predicting no change", "least_change_taken_as_resolved": "26%"}, "refractive index": {"bar": "missed, with an error in a change of 4.1% among films, against a bar of 3.5% and 19% for predicting no change", "least_change_taken_as_resolved": "7%"}, "dielectric constant κ": {"bar": "missed, with an error in a change of 37% (45% among films), against a bar of 15% and 90% for predicting no change", "least_change_taken_as_resolved": "57%"}, "mean bond length": {"bar": "missed, with an error in a change of 2.7% among films, against a bar of 2% and 22% for predicting no change", "least_change_taken_as_resolved": "4%"}, "mean coordination number": {"bar": "missed, with an error in a change of 13% (15% among films), against a bar of 10% and 69% for predicting no change", "least_change_taken_as_resolved": "17%"}}}, "atoms_in_the_cell": {"Ga": 6, "Hf": 8, "O": 62, "Sn": 13, "Zn": 11}, "density_g_per_cm3": 6.839, "youngs_modulus_gpa": 115.613, "mean_coordination": 5.421, "mean_bond_length_angstrom": 2.031, "formation_energy_ev_per_atom": -2.229, "static_dielectric_constant": 15.119, "refractive_index": 2.058, "bulk_modulus_gpa": 119.691, "shear_modulus_gpa": 43.171, "electronic_dielectric_constant": 4.088, "hse06_gap_between_levels_at_gamma_ev": 2.803, "failures": [], "structure_from_the_learned_potential": {"cubic_cell_side_angstrom": 10.752, "positions_angstrom": {"Ga": [[10.304, 10.593, 9.458], [8.301, 10.581, 6.882], [3.928, 5.569, 1.393], [1.08, 5.643, 6.777], [0.6, 7.632, 8.824], [0.993, 2.01, 0.246]], "Hf": [[9.755, 7.553, 3.259], [6.664, 5.956, 0.236], [3.841, 3.023, 7.437], [4.262, 2.566, 10.681], [0.119, 2.241, 7.564], [6.175, 3.227, 2.475], [6.673, 6.156, 4.062], [9.226, 4.165, 1.764]], "O": [[7.612, 7.96, 3.437], [2.203, 8.525, 8.667], [8.913, 6.126, 4.746], [5.627, 9.844, 4.722], [5.303, 6.915, 1.521], [3.097, 0.778, 3.997], [1.07, 3.052, 9.348], [7.899, 2.708, 1.433], [2.757, 6.15, 2.733], [8.745, 2.6, 6.038], [8.131, 5.948, 7.808], [6.763, 7.216, 5.934], [3.023, 6.47, 10.679], [2.692, 1.33, 0.478], [2.835, 8.777, 4.834], [6.941, 7.99, 10.701], [0.732, 8.645, 3.085], [2.739, 4.094, 0.922], [3.985, 1.446, 8.822], [10.707, 7.115, 7.188], [4.65, 7.24, 7.271], [9.898, 8.491, 5.147], [1.782, 6.256, 5.258], [6.258, 3.508, 7.842], [8.72, 0.227, 2.629], [10.643, 4.283, 6.964], [8.576, 5.382, 0.015], [6.842, 4.657, 5.502], [8.11, 8.923, 7.586], [6.134, 1.863, 10.382], [3.632, 9.368, 1.806], [10.411, 5.879, 2.262], [2.218, 5.899, 8.214], [8.231, 0.184, 9.913], [9.675, 0.574, 7.829], [4.773, 2.023, 1.901], [0.365, 1.191, 3.109], [4.452, 9.113, 9.742], [0.213, 3.464, 1.087], [5.382, 4.375, 0.731], [7.416, 5.189, 2.369], [2.133, 3.797, 3.965], [4.217, 4.788, 6.407], [5.074, 4.639, 3.463], [6.349, 10.264, 1.761], [2.104, 2.549, 6.637], [10.111, 8.747, 9.583], [10.698, 0.513, 0.368], [1.233, 0.45, 8.608], [6.904, 0.975, 7.302], [9.618, 3.496, 3.636], [0.217, 6.059, 9.862], [5.598, 6.055, 9.248], [4.824, 2.195, 5.872], [7.019, 2.118, 3.984], [9.167, 2.946, 8.906], [4.016, 10.053, 6.928], [9.423, 8.465, 1.514], [8.333, 10.71, 5.082], [4.783, 6.912, 4.43], [0.114, 1.439, 5.635], [3.708, 3.953, 9.25]], "Sn": [[9.323, 1.551, 4.17], [7.236, 9.913, 3.552], [1.925, 4.806, 9.925], [3.446, 5.316, 4.549], [1.656, 1.951, 4.512], [6.125, 5.612, 7.265], [8.765, 7.374, 6.45], [3.791, 7.227, 9.016], [7.456, 1.948, 8.966], [5.286, 8.853, 0.847], [3.086, 10.421, 8.658], [4.576, 8.447, 5.725], [6.749, 2.64, 5.945]], "Zn": [[4.359, 0.454, 5.361], [9.324, 4.878, 8.912], [1.324, 4.639, 2.382], [10.605, 10.211, 2.06], [2.641, 8.17, 2.94], [1.059, 8.38, 5.215], [9.899, 6.992, 0.458], [3.469, 0.524, 2.14], [9.304, 4.373, 5.405], [7.737, 0.779, 0.951], [8.039, 8.971, 9.534]]}}, "structure_relaxed_by_dft": {"cubic_cell_side_angstrom": 10.739, "positions_angstrom": {"Ga": [[10.288, 10.568, 9.448], [8.284, 10.555, 6.872], [3.951, 5.53, 1.445], [1.079, 5.626, 6.777], [0.611, 7.61, 8.814], [0.995, 2.003, 0.249]], "Hf": [[9.733, 7.553, 3.255], [6.66, 5.946, 0.242], [3.849, 3.026, 7.429], [4.26, 2.561, 10.664], [0.122, 2.225, 7.562], [6.175, 3.217, 2.466], [6.639, 6.174, 4.022], [9.213, 4.169, 1.746]], "O": [[7.593, 7.967, 3.426], [2.209, 8.522, 8.686], [8.882, 6.13, 4.728], [5.628, 9.839, 4.725], [5.327, 6.894, 1.575], [3.09, 0.769, 3.992], [1.079, 3.048, 9.327], [7.892, 2.704, 1.421], [2.73, 6.148, 2.734], [8.734, 2.602, 6.016], [8.121, 5.912, 7.763], [6.741, 7.214, 5.913], [3.056, 6.446, 10.689], [2.698, 1.294, 0.451], [2.826, 8.769, 4.854], [6.919, 7.976, 10.699], [0.719, 8.649, 3.085], [2.754, 4.06, 0.933], [4.001, 1.451, 8.806], [10.679, 7.093, 7.185], [4.628, 7.223, 7.265], [9.88, 8.489, 5.146], [1.765, 6.251, 5.251], [6.234, 3.509, 7.817], [8.725, 0.236, 2.623], [10.621, 4.265, 6.967], [8.569, 5.375, 0.007], [6.792, 4.654, 5.452], [8.081, 8.898, 7.585], [6.133, 1.862, 10.374], [3.621, 9.345, 1.814], [10.386, 5.875, 2.264], [2.215, 5.906, 8.221], [8.223, 0.179, 9.892], [9.673, 0.557, 7.806], [4.761, 2.023, 1.896], [0.388, 1.217, 3.094], [4.462, 9.11, 9.751], [0.214, 3.475, 1.067], [5.398, 4.357, 0.712], [7.407, 5.173, 2.363], [2.137, 3.795, 3.957], [4.196, 4.789, 6.397], [5.03, 4.663, 3.392], [6.33, 10.265, 1.763], [2.104, 2.553, 6.625], [10.093, 8.716, 9.576], [10.685, 0.504, 0.373], [1.237, 0.451, 8.595], [6.89, 0.98, 7.282], [9.594, 3.497, 3.623], [0.225, 6.036, 9.861], [5.609, 6.047, 9.233], [4.814, 2.209, 5.844], [6.991, 2.088, 3.965], [9.16, 2.929, 8.889], [4.028, 10.045, 6.942], [9.392, 8.46, 1.51], [8.336, 10.701, 5.072], [4.759, 6.91, 4.434], [0.117, 1.431, 5.63], [3.712, 3.957, 9.239]], "Sn": [[9.33, 1.552, 4.16], [7.229, 9.927, 3.546], [1.934, 4.798, 9.93], [3.427, 5.314, 4.546], [1.666, 1.956, 4.518], [6.108, 5.609, 7.241], [8.745, 7.366, 6.44], [3.8, 7.222, 9.023], [7.445, 1.941, 8.95], [5.279, 8.83, 0.873], [3.094, 10.413, 8.674], [4.576, 8.445, 5.731], [6.741, 2.644, 5.92]], "Zn": [[4.356, 0.456, 5.359], [9.334, 4.87, 8.883], [1.309, 4.65, 2.386], [10.611, 10.204, 2.063], [2.624, 8.158, 2.952], [1.05, 8.37, 5.226], [9.895, 6.999, 0.449], [3.469, 0.519, 2.137], [9.296, 4.381, 5.39], [7.735, 0.775, 0.944], [8.018, 8.952, 9.533]]}}, "run_times": ["r²SCAN response to a field in our DFT code, 4 runs (98 to 103 atoms): 32 to 39 s each on one H100."]}